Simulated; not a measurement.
{"material": "amorphous Si₄₃Y₂₆Zr₂₄B₇ oxide", "nominal_atomic_percent": {"B": 2.47, "O": 64.73, "Si": 15.17, "Y": 9.17, "Zr": 8.47}, "how_its_cells_were_made": "The learned potential PET-MAD-S 1.6 cooled 6 melts of about 99 atoms (starting temperature 4200 to 4500 K) at 120 K/ps, with its pressure corrected to DFT's, to 45% of their starting temperature, and then to 300 K in a few ps. VASP, in r²SCAN+rVV10 without spin, then relaxed each glass's atoms and volume at 0 K. Springs kept the hot anions from pairing. So fast a quench leaves more disorder than a real glass has, and the composition may really crystallise or unmix.", "cell": "Number 1 of 6. One cell's values scatter about the glass's.", "atoms_in_the_cell": {"B": 3, "O": 64, "Si": 15, "Y": 9, "Zr": 8}, "structure": {"method": "A learned potential's quench, last relaxed in r²SCAN+rVV10 by our DFT code.", "cubic_cell_side_angstrom": 10.977, "positions_angstrom": {"B": [[6.83, 2.18, 4.33], [1.26, 9.48, 5.36], [3.13, 3.36, 8.41]], "O": [[4.4, 4.83, 5.44], [10.3, 1.81, 4.76], [9.68, 4.59, 5.72], [10.13, 10.04, 9.39], [8.69, 9.08, 7.34], [7.91, 6.43, 2.43], [7.81, 1.58, 3.51], [3.19, 4.99, 3.24], [4.23, 3.42, 7.63], [8.1, 7.43, 5.21], [10.19, 5.27, 0.79], [8.31, 10.74, 0.55], [8.14, 6.85, 10.82], [2.26, 7.89, 2.47], [5.6, 2.2, 3.8], [10.01, 0.44, 2.66], [6.5, 1.91, 10.76], [9.06, 4.07, 3.19], [2.3, 10.67, 10.12], [3.15, 3.7, 9.75], [7.13, 4.26, 0.94], [4.63, 0.12, 0.66], [1.57, 10.83, 5.01], [8.84, 10.54, 4.83], [9.02, 2.44, 0.51], [1.89, 2.95, 7.9], [3.58, 8.63, 0.09], [2.99, 2.33, 2.52], [2.35, 8.55, 5.5], [0.92, 3.66, 3.35], [8.03, 3.75, 9.47], [10.72, 7.35, 10.2], [0.09, 9.33, 1.39], [7.22, 2.62, 5.56], [0.53, 3.9, 9.9], [9.01, 5.86, 7.6], [0.39, 6.04, 8.14], [5.36, 8.32, 6.91], [6.24, 8.77, 0.61], [1.97, 4.36, 1.08], [2.44, 0.32, 7.38], [6.0, 4.92, 3.31], [6.34, 5.11, 7.14], [0.34, 9.54, 6.52], [2.18, 2.17, 5.32], [4.85, 10.07, 9.37], [7.61, 9.01, 9.55], [2.08, 6.11, 10.09], [5.47, 6.35, 1.27], [6.0, 7.07, 9.36], [0.48, 9.01, 4.05], [2.23, 10.52, 2.45], [7.82, 0.35, 8.78], [3.82, 5.99, 7.72], [10.41, 3.06, 7.6], [1.05, 5.1, 5.95], [1.78, 8.34, 8.69], [4.45, 7.03, 3.91], [0.28, 1.26, 9.37], [0.41, 1.91, 1.22], [4.08, 0.2, 5.18], [10.59, 7.04, 5.69], [5.01, 9.5, 3.04], [10.6, 6.59, 3.15]], "Si": [[1.0, 7.05, 9.27], [2.71, 0.7, 5.84], [8.65, 9.96, 8.72], [6.9, 7.81, 10.46], [10.53, 5.77, 6.71], [3.76, 10.2, 10.59], [0.5, 2.7, 8.77], [6.68, 5.48, 1.91], [1.29, 9.21, 2.5], [9.16, 0.88, 3.98], [4.72, 4.88, 7.03], [4.62, 5.41, 3.98], [7.59, 3.06, 10.89], [2.37, 3.78, 2.55], [1.97, 4.54, 10.47]], "Y": [[9.8, 7.42, 1.24], [4.48, 8.97, 5.12], [9.49, 5.44, 9.72], [1.1, 1.23, 3.23], [7.15, 7.24, 7.29], [4.5, 0.72, 2.84], [1.54, 6.78, 4.36], [4.1, 7.87, 8.68], [8.02, 3.62, 7.16]], "Zr": [[9.04, 5.85, 4.09], [10.26, 3.6, 1.76], [9.57, 8.89, 5.56], [6.57, 10.9, 10.49], [4.51, 8.06, 1.81], [1.1, 10.36, 8.56], [0.5, 3.22, 5.72], [10.13, 0.41, 0.54]]}}, "density": {"method": "The volume that VASP's r²SCAN+rVV10 gave after the learned potential's quench.", "known_error": "It was 4% from the measured density (root mean square) in 45 oxide glasses and dense films.", "g_per_cm3": 3.78}, "thermal_conductivity": {"method": "Calculated by the harmonic theory of Allen and Feldman, in r²SCAN+rVV10 without spin, by our plane-wave PAW DFT code. That relaxed the cell's atoms again at its volume, to 0.003 eV/Å, and found its force constants by perturbation theory, at 500 eV and Γ. They were interpolated to 4×4×4 wavevectors, with the long-ranged forces of the Born charges. A mode's diffusivity sums its couplings to the others by the heat flux, and we gave that sum's delta function a Gaussian's standard deviation of 1.3 meV, which is four spacings of the lower half of the modes. The modes have Bose–Einstein statistics, and the structure is frozen at every temperature. Anharmonicity, the long free paths of sound waves, any electrons' heat and a film's interfaces are left out.", "known_error": "It usually reads low, and it failed its check on films. For about 55 bulk oxide glasses at room temperature, it gave a median 0.8 of the measured value, and 0.65 to 1.1 for eight in ten. About a quarter of those were measured as diffusivities, which we multiplied by our own heat capacities. For 19 oxide and nitride films the median was 0.8 too, but that range was 0.5 to 1.6, and it predicted the changes between one laboratory's films no better than assuming none. In–Zn and In–Ga–Zn oxides read 0.45 to 0.75, and no oxide of Hf or Zr could be checked. Other temperatures are nearly unchecked, and the cold values can be much lower still, as Si₃N₄'s was at 100 K.", "at_300_k_w_per_m_k": 0.696, "along_x_y_and_z_at_300_k_w_per_m_k": [0.617, 0.674, 0.797], "by_temperature_w_per_m_k": {"100 K": 0.359, "150 K": 0.49, "200 K": 0.582, "250 K": 0.648, "300 K": 0.696, "400 K": 0.76, "500 K": 0.798, "600 K": 0.822}}, "dielectric_response": {"method": "Perturbation theory in r²SCAN+rVV10 by our DFT code, on a shifted 2×2×2 mesh, with the ions' part from the harmonic modes at Γ. One soft mode can dominate that part in a cell.", "known_error": "These weren't themselves checked against measurements. In 356 oxide cells both constants were a median 2% above those of a method in VASP, whose static constant erred by about 25% against measured oxides. That one was 1.6 to 1.8 times too high for five of nine films with much La or Zr, and only 0.4 to 0.6 of the four highest measured constants, those of Nb₂O₅, SrTa₂O₆, LaLuO₃ and a bismuth borate.", "electronic_dielectric_constant": 3.14, "static_dielectric_constant": 10.5, "mean_born_charges_e": {"B": 2.4, "O": -2.01, "Si": 3.38, "Y": 3.68, "Zr": 4.68}}, "run_times": ["r²SCAN+rVV10 relaxation, perturbation theory with a field and Allen–Feldman sums in our DFT code (99 atoms): 432 s on 16 vCPUs (AMD EPYC)."]}